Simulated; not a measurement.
{"formula": "CaNi2Al2", "space_group": "P4/nmm", "property": "Bader charges", "method": {"name": "r²SCAN, with Bader's analysis of the density", "program": "our DFT code", "known_error": "In our tests on over 100 crystals, our DFT code's and VASP's mean charges of an element differed by 0.01 e in the median, and by about 0.3 e at most, in perchlorates, where our DFT code's match a calculation with all the electrons."}, "notes": ["Sites are numbered by element in the order of the structure's list, and are given only where an element's atoms differ by 0.05 e or more.", "A Bader charge is not an oxidation state: in a salt it's usually smaller, and in an alloy it also counts how the atoms share the space.", "Our own script averages the atoms' charges, and gives any maximum of the density on a bond between two like atoms of a non-metal or metalloid to those atoms.", "Electrons between the atoms, as in an electride, count as an atom's unless the density has a maximum there."], "structure": {"origin_choice": 2, "cell": {"a": 4.173, "c": 9.577}, "sites": [["Ca", "2c", 0.25, 0.25, 0.2406], ["Ni", "2a", 0.75, 0.25, 0], ["Ni", "2c", 0.25, 0.25, 0.6305], ["Al", "2b", 0.75, 0.25, 0.5], ["Al", "2c", 0.25, 0.25, 0.8825]], "relaxed_in": "r²SCAN", "starting_structure": "a calculated one from the Alexandria database"}, "values": {"mean_charges_e": {"Ca": 1.39, "Ni": -2.03, "Al": 1.34}, "charges_of_unlike_sites_e": {"Ni1": -1.62, "Ni2": -2.44}, "mean_basin_volumes_Å3": {"Ca": 13.3, "Ni": 24.7, "Al": 10.4}}, "ground_state": {"method": "r²SCAN", "program": "our DFT code", "energy_above_hull_meV_per_atom": 128, "magnetic_order": "none"}, "run_times": {"this_property": ["Our DFT code, r²SCAN single point with Bader charges (10 atoms, 576 k-points): 57 s on 4 vCPUs (Intel Xeon)."]}}